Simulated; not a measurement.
{"formula": "PdAg4Au4", "space_group": "I4/mmm", "property": "orbital make-up of the electronic states", "method": {"name": "r²SCAN, with Löwdin's projections of the states", "program": "our DFT code", "known_error": "In our tests on 61 crystals, our DFT code and VASP agreed within 0.05 eV on a centre and 1 point on a share nine times in ten, but another choice of orbitals often changes a share by 10 to 60% of itself, and typically moves a centre by 0.1 eV, or by 0.3 for an early metal's d and 0.7 for a metal's p."}, "notes": ["Our DFT code projects the states on free atoms' orbitals, made orthogonal by Löwdin's method, and our own script averages over energy, so counts and shares are approximate.", "A shell's centre is the mean energy of the middle 80% of its filled states, over all its element's atoms, and its marks are the means around their 10% and 90% points. Its count includes its share of the bonds, so a formally empty shell has one too.", "Energies are from the Fermi level, and states are counted down to −12 eV. A shell may have gaps between its marks, so its centre is a mean and needn't be a level. Weight in a distant band can pull a mark far out, and the centre too.", "Densities of states are of both spins, and are converged to about 5%, except beside narrow peaks and in dips. Those at the Fermi level are averaged over about 0.1 eV, so beside a steep edge they take in its tail.", "These states are calculated without spin–orbit coupling, which would split Au 5d."], "caution": "Some of these results are doubtful; see the notes after them.", "values": {"filled_shells": {"Pd 4d": {"electrons_per_atom": 9.5, "centre_eV": -2.16, "lower_mark_eV": -4.7, "upper_mark_eV": -1.3}, "Ag 4d": {"electrons_per_atom": 9.9, "centre_eV": -4.54, "lower_mark_eV": -6.0, "upper_mark_eV": -2.8}, "Au 5d": {"electrons_per_atom": 9.8, "centre_eV": -4.22, "lower_mark_eV": -6.1, "upper_mark_eV": -2.4}}, "states_at_the_fermi_level_per_eV_per_atom": 0.27, "mean_states_per_eV_per_atom_in_ranges_from_the_fermi_level": {"−1.5 to 0 eV": 0.4, "−0.3 to 0 eV": 0.26, "0 to 0.3 eV": 0.26, "0 to 1.5 eV": 0.25}, "shares_at_the_fermi_level_percent": {"Au 5d": 13, "Pd 4d": 9, "Ag 4d": 9, "the rest": 70}, "states_at_the_fermi_level_per_eV_per_atom_of_its_element": {"Pd 4d": 0.21, "Ag 4d": 0.051, "Au 5d": 0.075}}, "structure": {"cell": {"a": 8.605, "c": 4.157}, "sites": [["Pd", "2a", 0, 0, 0], ["Ag", "8h", 0.335, 0.335, 0], ["Au", "8i", 0.3301, 0, 0]], "relaxed_in": "r²SCAN", "starting_structure": "a calculated one from the Alexandria database"}, "ground_state": {"method": "r²SCAN", "program": "our DFT code", "energy_above_hull_meV_per_atom": 11, "magnetic_order": "none"}, "notes_on_the_results": {"notes": ["Within 1.5 eV of the Fermi level the density of states, per eV and atom and averaged over about 0.1 eV, is highest (1.71) at the lower end of that range. Within 1.5 eV of the Fermi level it is lowest (0.22) at +0.60 eV.", "The rest of the states lies in shells that aren't named, such as most elements' outer s, or in no orbital, as between the atoms. At the Fermi level it is so large that the named shells are a poor description. Most metals' empty p shells aren't projected on, so their neighbours' counts and shares take in part of that weight.", "The remaining notes are on the crystal's structure and ground state.", "Another structure of this formula, one from Alexandria in space group I4/mmm too but with its atoms arranged differently, lies 6 meV per atom below the crystal."]}, "run_times": {"this_property": ["Our DFT code, r²SCAN single point with density of states (9 atoms, 10×10×10 k-mesh, 18×18×18 k-mesh for the density of states): 38 s on 16 vCPUs (AMD EPYC)."]}}